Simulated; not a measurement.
{"formula": "La3ZrSb5", "space_group": "P6_3/mcm", "property": "surface energy and work function", "of": {"face": "(0 0 0 1)", "termination": "half a plane of ZrSb2, with La3Sb3 at 1.59 Å beneath it as cut"}, "method": {"name": "r²SCAN+rVV10 on a slab", "program": "dft", "known_error": "In our r²SCAN tests, work functions were 0.2 eV too low on average and up to 0.7 (37 faces of 16 crystals), and five elements' mean surface energies within 21% of measurement; compounds' are untested."}, "notes": ["The surface stress is rough: in our test on one face of a metal, it went from 0.8 to 1.9 N/m with the mesh and the thickness.", "The cut leaves half of one plane on each side, and a face that ends in a whole plane can have very different values.", "The slab is bare and stoichiometric. A learned potential (PET-OMat) chose its cut and starting positions, from which r²SCAN+rVV10 relaxed it. A reconstruction may have been missed, and no other thickness was tried.", "The values leave out spin–orbit coupling."], "structure": {"cell": {"a": 9.634, "c": 6.373}, "sites": [["La", "6g", 0.3829, 0, 0.25], ["Zr", "2b", 0, 0, 0], ["Sb", "4d", "1/3", "2/3", 0], ["Sb", "6g", 0.7414, 0, 0.25]], "relaxed_in": "r²SCAN+rVV10", "starting_structure": "a calculated one from the Materials Project", "slab": {"atoms": 72, "thickness_A": 12.7, "surface_cell": {"a": 9.63, "b": 16.69, "gamma": 90.0}}}, "values": {"surface_energy_J_per_m2": 1.08, "work_function_eV": 3.68, "tensile_surface_stress_averaged_over_directions_N_per_m": 0.0, "outer_atoms_move_out_from_slab_middle_A": {"Zr": -0.22, "Sb": -0.27}}, "ground_state": {"method": "r²SCAN+rVV10", "program": "dft", "energy_above_hull_meV_per_atom": 0, "magnetic_order": "none"}, "notes_on_the_results": {"notes": ["The cut breaks 14.9 La–Sb (3.40 Å), 3.7 La–La (3.90 Å), 3.7 Zr–Sb (2.96 Å), 2.5 Sb–Sb (3.19 Å) and 1.2 Zr–Zr (3.19 Å) bonds per nm², for the two new faces together.", "Another cut of this face gives 1.09 J/m², as the mean of its two sides."]}, "run_times": {"this_property": ["The learned potential PET-OMat, first guess at the structure, which DFT may not use (18 atoms): 11 s on 4 vCPUs (AMD EPYC).", "The learned potential PET-OMat, screening and relaxations of candidate slabs, 4 runs: from 63 s (at most 112 atoms, 1 face) to 4.7 min (at most 112 atoms, 11 faces) on 16 vCPUs, summing to 8.5 min.", "r²SCAN+rVV10 relaxation in a fixed cell, 5 runs (cell with vacuum): from 38 s (36 atoms, 16 k-points, 6 steps) to 7.1 min (72 atoms, 12 k-points, 6 steps) on 16 vCPUs, summing to 10 min.", "r²SCAN+rVV10 single point, 7 runs: from 21 s (18 atoms, 396 k-points) to 4.0 min (72 atoms, 24 k-points, cell with vacuum) on 16 vCPUs, summing to 11 min.", "r²SCAN+rVV10 single point, 2 runs (18 atoms): 5.8 min (432 k-points) and 6.6 min (504 k-points) on 4 vCPUs (Intel Xeon).", "Together these used 8.8 vCPU-hours.", "These runs were for 5 cuts of its faces together."]}}